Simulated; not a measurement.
{"formula": "Y3ScRh4", "space_group": "P4/mmm", "property": "Bader charges", "method": {"name": "r²SCAN, with Bader's analysis of the density", "program": "our DFT code", "known_error": "In our tests on over 100 crystals, our DFT code's and VASP's mean charges of an element differed by 0.01 e in the median, and by about 0.3 e at most, in perchlorates, where our DFT code's match a calculation with all the electrons."}, "notes": ["A Bader charge is not an oxidation state: in a salt it's usually smaller, and in an alloy it also counts how the atoms share the space.", "Our own script averages the atoms' charges, and gives any maximum of the density on a bond between two like atoms of a non-metal or metalloid to those atoms.", "Electrons between the atoms, as in an electride, count as an atom's unless the density has a maximum there."], "structure": {"cell": {"a": 3.34, "c": 13.681}, "sites": [["Y", "1a", 0, 0, 0], ["Y", "2g", 0, 0, 0.2563], ["Sc", "1b", 0, 0, 0.5], ["Rh", "2h", 0.5, 0.5, 0.1287], ["Rh", "2h", 0.5, 0.5, 0.3875]], "relaxed_in": "r²SCAN", "starting_structure": "a calculated one from the Alexandria database"}, "values": {"mean_charges_e": {"Y": 1.6, "Sc": 1.59, "Rh": -1.6}, "mean_basin_volumes_Å3": {"Y": 14.4, "Sc": 10.5, "Rh": 24.7}}, "ground_state": {"method": "r²SCAN", "program": "our DFT code", "energy_above_hull_meV_per_atom": 21, "magnetic_order": "none"}, "run_times": {"this_property": ["Our DFT code, r²SCAN single point with Bader charges (8 atoms, 576 k-points): 22 s on 4 vCPUs (AMD EPYC)."]}}